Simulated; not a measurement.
{"formula": "EuNi2As2", "space_group": "I4/mmm", "property": "plasma frequency and Fermi velocity", "method": {"name": "r²SCAN", "program": "The DFT code and BoltzTraP2 26.3.1", "known_error": "In our tests on 28 metals, its plasma frequencies missed the measured ones by 13% in the median and were mostly too high, most of all in the magnets Fe and FeSn, at 1.7 and 2.6 times the measured."}, "notes": ["BoltzTraP2 interpolated the bands from 315 irreducible k-points. The sums over the Fermi surface are at 300 K, without spin–orbit coupling. The plasma frequency is Drude's, unscreened. All electrons are taken to have one mean free path λ, which isn't calculated. Correlations that make electrons heavier are left out.", "These are the figures of the magnetic order that is given, and can change much with that order.", "The remaining notes are on the crystal's structure and ground state.", "r²SCAN puts Eu's filled 4f levels too high, which narrows the gap of a compound of divalent Eu or closes it, and its volume can be 5% too small.", "r²SCAN can choose the wrong magnetic order in a metal."], "values": {"plasma_frequency_eV": 3.79, "rms_fermi_velocity_1e5_m_per_s": 4.01, "resistivity_times_mean_free_path_1e-16_ohm_m2": 14.4, "lowest_plasma_frequency_eV": 3.74, "highest_plasma_frequency_eV": 3.88, "resistivity_times_mean_free_path_along_best_axis_1e-16_ohm_m2": 14.3, "resistivity_times_mean_free_path_along_worst_axis_1e-16_ohm_m2": 14.6}, "structure": {"cell": {"a": 4.08, "c": 10.107}, "sites": [["Eu", "2a", 0, 0, 0], ["Ni", "4d", 0, 0.5, 0.25], ["As", "4e", 0, 0, 0.3651]], "relaxed_in": "r²SCAN", "starting_structure": "a calculated one from the Materials Project"}, "ground_state": {"method": "r²SCAN", "program": "dft", "energy_above_hull_meV_per_atom": 0, "magnetic_order": "antiferromagnetic"}, "notes_on_the_results": {"notes": ["The plasma frequency is 3.74 eV in the ab plane and 3.88 along c, with a root mean square of 3.79. On their own k-mesh, these sums have 0.57 states per eV and atom at the Fermi level.", "The resistivity times λ is 14.3 × 10⁻¹⁶ Ω m² in the ab plane and 14.6 along c, with a harmonic mean of 14.4."]}, "run_times": {"this_property": ["r²SCAN single point with band energies, 5 runs (10 atoms, 576 k-points, spin-polarised): from 19 s (bands at 56 k-points) to 39 s (bands at 320 k-points) on 16 vCPUs (AMD EPYC), summing to 2.6 min.", "BoltzTraP2, band interpolation and Boltzmann transport, 3 runs (10 atoms, 30 bands): from 9 s (56 irreducible k-points) to 13 s (135 irreducible k-points) on 4 vCPUs (AMD EPYC), summing to 34 s.", "Together these used 44 vCPU-minutes."]}}